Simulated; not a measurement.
{"material": "amorphous Si₆₀La₂₆Al₁₄ oxide", "family": "silicate glasses and oxynitrides", "design": {"base": "Si", "second": "La", "second_percent": 26, "third": "Al", "third_percent": 14, "fourth": null, "fourth_percent": 0, "nitrogen": 0}, "nominal_atomic_percent": {"Al": 5.0, "La": 9.29, "O": 64.29, "Si": 21.43}, "method": "One cell of this glass, which learned potentials quenched from the melt and DFT then relaxed. One cell's values scatter about the glass's. Springs kept the hot anions from pairing. So fast a quench leaves more disorder than a real glass has, and the composition may really crystallise or unmix. VASP then calculated the cells in r²SCAN+rVV10 at one k-point, without spin. A learned potential proposes how the ions follow a strain or a field, and directions in which it slides are pinned. That can leave one cell's modulus a fifth too high. The moduli are Voigt's averages, an upper bound. Neighbours are counted within 1.32 times the cation's usual distance to its three nearest anions, and their means are over the cations. The mean bond length averages each kind of bond's median. The formation energy is from the elements' crystals and molecules, with no correction. The electrons' responses are plain r²SCAN's. The spectrum is of independent electrons on a finer mesh, with the empty bands raised by HSE06's shift. Tauc's line is fitted where α is 30,000 to 200,000 per cm, and no gap is given where it ends well below the cells' lowest transitions. The index is at 633 nm, from ε∞ in a finite field, with that spectrum's dispersion.", "check_against_measurements": {"summary": "Against measurements on dense films and bulk glasses of oxides and oxynitrides, this method's mean error, and its root-mean-square error in a change, were: density 1% low and 5% (45 cases); Young's modulus 18% low and 21% (29 cases); index 1% high and 3% (34 cases); dielectric constant κ 3% low and 37% (76 cases); Tauc gap 13% low and 23% (31 cases, and 1 with no value). Over amorphous materials of all sorts, they were 1% high and 2% for 50 bond lengths, and 1% high and 13% for 53 coordination numbers. No formation energy or thermal conductivity was compared.", "properties": {"density": {"bar": "met", "least_change_taken_as_resolved": "12%"}, "Young's modulus": {"bar": "missed, with an error in a change of 21% (23% among films), against a bar of 11% and 64% for predicting no change", "least_change_taken_as_resolved": "26%"}, "refractive index": {"bar": "missed, with an error in a change of 4.1% among films, against a bar of 3.5% and 19% for predicting no change", "least_change_taken_as_resolved": "7%"}, "dielectric constant κ": {"bar": "missed, with an error in a change of 37% (45% among films), against a bar of 15% and 90% for predicting no change", "least_change_taken_as_resolved": "57%"}, "Tauc gap": {"bar": "missed, with an error in a change of 23%, against a bar of 9% and 39% for predicting no change", "least_change_taken_as_resolved": "26%"}, "mean bond length": {"bar": "missed, with an error in a change of 2.7% among films, against a bar of 2% and 22% for predicting no change", "least_change_taken_as_resolved": "4%"}, "mean coordination number": {"bar": "missed, with an error in a change of 13% (15% among films), against a bar of 10% and 69% for predicting no change", "least_change_taken_as_resolved": "17%"}}}, "atoms_in_the_cell": {"Al": 5, "La": 9, "O": 63, "Si": 21}, "density_g_per_cm3": 3.489, "youngs_modulus_gpa": 65.418, "mean_coordination": 4.743, "mean_bond_length_angstrom": 1.979, "formation_energy_ev_per_atom": -3.216, "static_dielectric_constant": 8.88, "refractive_index": 1.649, "tauc_gap_ev": 6.929, "bulk_modulus_gpa": 44.314, "shear_modulus_gpa": 26.084, "electronic_dielectric_constant": 2.682, "hse06_gap_between_levels_at_gamma_ev": 5.883, "failures": [], "structure_from_the_learned_potential": {"cubic_cell_side_angstrom": 11.265, "positions_angstrom": {"Al": [[4.872, 6.544, 10.465], [9.14, 4.967, 10.551], [10.62, 1.42, 8.092], [3.744, 10.132, 7.542], [4.545, 9.217, 0.517]], "La": [[7.638, 8.27, 10.015], [3.227, 10.017, 3.55], [7.101, 10.355, 2.826], [8.545, 7.141, 6.102], [4.862, 2.216, 4.866], [1.448, 7.452, 5.885], [8.246, 1.139, 10.394], [10.349, 9.434, 0.772], [4.868, 6.318, 5.619]], "O": [[4.547, 10.319, 10.393], [2.592, 8.927, 7.954], [5.806, 3.851, 8.388], [0.843, 7.762, 2.355], [5.586, 7.906, 0.039], [10.128, 5.777, 6.897], [3.009, 0.948, 2.507], [8.195, 4.944, 9.103], [5.339, 9.607, 7.244], [9.889, 9.576, 5.871], [10.767, 5.486, 10.226], [1.393, 2.092, 0.511], [0.651, 10.838, 0.027], [9.448, 0.121, 7.819], [9.844, 6.329, 2.16], [3.349, 0.436, 8.588], [5.585, 1.724, 6.845], [3.747, 1.458, 11.207], [7.798, 2.14, 8.433], [10.449, 3.034, 7.486], [2.71, 2.441, 6.72], [8.133, 8.305, 1.709], [8.317, 8.883, 7.746], [9.838, 10.07, 3.173], [0.941, 9.583, 4.6], [3.541, 4.403, 5.367], [3.286, 3.433, 1.708], [6.91, 5.767, 6.897], [6.37, 3.528, 1.997], [5.115, 9.957, 1.983], [1.001, 7.079, 8.643], [11.059, 3.544, 2.402], [9.234, 3.519, 0.291], [3.255, 7.878, 4.785], [6.086, 4.357, 4.501], [5.304, 10.499, 4.668], [1.455, 3.153, 4.463], [7.206, 1.054, 1.24], [8.708, 2.657, 2.736], [6.614, 1.408, 3.667], [10.731, 1.511, 9.859], [1.097, 4.645, 6.553], [8.483, 10.207, 10.92], [7.528, 10.629, 6.003], [4.565, 5.067, 0.023], [2.993, 8.642, 1.235], [3.35, 7.234, 9.97], [6.017, 6.387, 9.176], [10.446, 7.712, 4.327], [3.193, 6.549, 7.33], [6.553, 8.264, 5.268], [0.608, 5.596, 3.786], [7.334, 5.952, 2.796], [2.474, 5.953, 1.368], [3.042, 11.141, 6.234], [4.723, 5.483, 2.608], [10.008, 8.002, 9.992], [8.175, 6.16, 0.21], [5.66, 1.335, 9.475], [10.301, 3.956, 5.02], [10.262, 1.32, 1.078], [0.897, 7.597, 11.168], [0.859, 0.759, 7.557]], "Si": [[0.185, 3.988, 3.889], [0.241, 1.104, 11.232], [4.316, 0.589, 10.002], [11.04, 6.8, 3.096], [6.175, 4.813, 2.976], [3.759, 4.942, 1.384], [6.136, 9.746, 5.837], [2.199, 3.712, 5.828], [7.192, 2.176, 2.387], [6.239, 2.276, 8.192], [2.628, 7.414, 8.578], [10.626, 9.463, 4.407], [10.705, 4.317, 6.605], [2.373, 0.953, 7.251], [1.936, 7.444, 1.124], [2.854, 1.92, 1.239], [9.845, 2.817, 1.612], [8.804, 10.221, 6.953], [11.247, 6.974, 9.933], [6.772, 5.163, 8.407], [8.284, 6.717, 1.717]]}}, "structure_relaxed_by_dft": {"cubic_cell_side_angstrom": 11.239, "positions_angstrom": {"Al": [[4.869, 6.509, 10.44], [9.112, 4.936, 10.519], [10.595, 1.429, 8.073], [3.737, 10.118, 7.556], [4.531, 9.187, 0.509]], "La": [[7.615, 8.245, 9.984], [3.213, 9.972, 3.55], [7.086, 10.33, 2.797], [8.519, 7.13, 6.041], [4.831, 2.184, 4.836], [1.409, 7.449, 5.905], [8.237, 1.153, 10.346], [10.331, 9.416, 0.753], [4.845, 6.309, 5.59]], "O": [[4.539, 10.287, 10.357], [2.592, 8.913, 7.974], [5.782, 3.838, 8.339], [0.848, 7.762, 2.35], [5.574, 7.874, 0.041], [10.12, 5.809, 6.88], [3.027, 0.948, 2.55], [8.168, 4.916, 9.074], [5.328, 9.586, 7.231], [9.866, 9.555, 5.855], [10.738, 5.452, 10.196], [1.413, 2.084, 0.533], [0.677, 10.804, 0.013], [9.434, 0.114, 7.822], [9.835, 6.306, 2.148], [3.329, 0.452, 8.59], [5.538, 1.683, 6.825], [3.77, 1.45, 11.223], [7.775, 2.124, 8.377], [10.42, 3.049, 7.482], [2.706, 2.448, 6.717], [8.127, 8.283, 1.709], [8.29, 8.852, 7.72], [9.81, 10.061, 3.156], [0.941, 9.586, 4.588], [3.529, 4.4, 5.336], [3.296, 3.426, 1.75], [6.904, 5.76, 6.859], [6.357, 3.536, 1.975], [5.101, 9.924, 1.974], [0.993, 7.062, 8.619], [11.034, 3.536, 2.392], [9.205, 3.49, 0.284], [3.221, 7.853, 4.787], [6.071, 4.334, 4.494], [5.279, 10.501, 4.659], [1.437, 3.128, 4.466], [7.191, 1.062, 1.211], [8.687, 2.643, 2.735], [6.58, 1.404, 3.636], [10.732, 1.524, 9.838], [1.095, 4.653, 6.538], [8.46, 10.184, 10.891], [7.512, 10.626, 5.997], [4.569, 5.039, 0.035], [2.985, 8.622, 1.221], [3.333, 7.18, 9.965], [5.995, 6.371, 9.136], [10.43, 7.706, 4.31], [3.188, 6.535, 7.313], [6.537, 8.271, 5.223], [0.617, 5.584, 3.784], [7.332, 5.942, 2.805], [2.46, 5.932, 1.374], [3.041, 11.109, 6.232], [4.721, 5.498, 2.615], [9.969, 7.971, 9.969], [8.146, 6.126, 0.207], [5.645, 1.341, 9.453], [10.261, 3.966, 5.013], [10.257, 1.298, 1.084], [0.879, 7.567, 11.143], [0.849, 0.759, 7.526]], "Si": [[0.179, 3.975, 3.883], [0.265, 1.101, 11.208], [4.307, 0.594, 9.994], [11.029, 6.785, 3.086], [6.167, 4.806, 2.976], [3.757, 4.933, 1.398], [6.119, 9.747, 5.823], [2.193, 3.709, 5.816], [7.171, 2.178, 2.365], [6.211, 2.26, 8.151], [2.625, 7.39, 8.57], [10.6, 9.455, 4.392], [10.675, 4.332, 6.597], [2.366, 0.957, 7.237], [1.931, 7.422, 1.114], [2.869, 1.917, 1.274], [9.824, 2.796, 1.609], [8.787, 10.198, 6.944], [11.21, 6.943, 9.906], [6.754, 5.148, 8.366], [8.273, 6.693, 1.709]]}}, "run_times": ["melt and quench on the learned potential PET-MAD-S 1.6 (with VASP's single points, to correct its pressure), 6 runs (98 atoms): 7,410 to 9,268 s each on 4 vCPUs (AMD EPYC).", "r²SCAN+rVV10 relaxation in VASP, 6 runs (98 atoms): 328 to 993 s each on 16 vCPUs (AMD EPYC, Intel Xeon).", "r²SCAN response to a field in VASP, 4 runs (98 atoms): 1,508 to 2,948 s each on 16 vCPUs (AMD EPYC).", "r²SCAN+rVV10 force constants in VASP, 4 runs (98 atoms): 597 to 843 s each on 16 vCPUs (AMD EPYC).", "r²SCAN+rVV10 elastic constants in VASP, 6 runs (98 atoms): 956 to 1,420 s each on 16 vCPUs (AMD EPYC, Intel Xeon).", "HSE06 levels in VASP, 4 runs (98 atoms): 192 to 296 s each on 16 vCPUs (AMD EPYC).", "r²SCAN optical spectrum in VASP, 4 runs (98 atoms): 544 to 1,202 s each on 16 vCPUs (AMD EPYC, Intel Xeon)."]}